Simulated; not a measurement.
{"formula": "Li5TaO5", "space_group": "C2/m", "property": "point defect", "of": {"defect": "Ta on Li's site", "site": ["Li", "4i", 0.2856, 0, 0.1535]}, "method": {"name": "DD-RSH-CAM supercell at one k-point, with the atoms held where r²SCAN left them after a search in PBEsol, and corrected for its size", "program": "VASP 6.6.1, with our DFT code for the band gap and the permittivities, and pydefect 0.10.1 for the correction", "known_error": "This sort of defect wasn't checked systematically, but donors' levels deeper than 0.1 eV were 0.4 eV from measured ones on average, and anion vacancies' 0.2 eV."}, "notes": ["Where Ta has a partly filled d or f shell, its levels are less sure, since its structures and spins come from semilocal functionals, and a hybrid too can misplace such a shell.", "Each charge's spin was chosen at a k-point that splits degenerate levels, and in PBEsol unless another came close there, so a higher one may be the true one. Only the nearest neighbours are listed, so longer bonds may be left out.", "The remaining notes are on the crystal's structure and ground state.", "In a wide-gap oxide of Ti, V, Nb, Ta, Mo or W, the gap in r²SCAN is typically 0 to 15% below the measured edge of absorption, by our tests."], "caution": "Some of these results are doubtful; see the notes after them.", "values": {"host_band_gap_eV": 7.3, "stable_charges": [4, 3, 2, 0, -1], "further_charges_may_be_stable": true, "transition_levels": [{"charges": "+4/+3", "above_valence_band_eV": 4.51, "below_conduction_band_eV": 2.79}, {"charges": "+3/+2", "above_valence_band_eV": 5.17, "below_conduction_band_eV": 2.13}, {"charges": "+2/0", "above_valence_band_eV": 5.56, "below_conduction_band_eV": 1.74}, {"charges": "0/-1", "above_valence_band_eV": 6.16, "below_conduction_band_eV": 1.14}]}, "structure": {"cell": {"a": 9.709, "b": 3.993, "c": 5.794, "beta": 108.64}, "sites": [["Li", "2a", 0, 0, 0], ["Li", "4i", 0.2856, 0, 0.1535], ["Li", "4i", 0.3081, 0, 0.6393], ["Ta", "2c", 0, 0, 0.5], ["O", "2d", 0, 0.5, 0.5], ["O", "4i", 0.1459, 0, 0.3265], ["O", "4i", 0.1569, 0, 0.8177]], "relaxed_in": "r²SCAN", "starting_structure": "a calculated one from the Materials Project"}, "ground_state": {"method": "r²SCAN", "program": "our DFT code", "energy_above_hull_meV_per_atom": 4, "magnetic_order": "none"}, "notes_on_the_results": {"notes": ["Charges from +4 to −2 were calculated, in a supercell of 88 atoms whose images lie 9.7 Å apart. There, at one mean-value k-point, away from Γ, VASP relaxed 34 defect structures with PBEsol, and then, with r²SCAN, the best at each charge that the defect held. A relaxation stops, often at its first step in the second functional, once it is predicted to gain under 4 meV more in the first or 8 meV in the second, and that gain is counted. One that runs out of steps may have up to 50 meV left. The size correction (after Kumagai and Oba) uses a static permittivity of 12 to 33 by axis. Of three sites it is on the one that is lowest at a charge of +4, by 1.62 and 3.03 eV in PBEsol. Its other charges were started only there, and on another site its levels may differ.", "VASP then ran DD-RSH-CAM on seven of the defect's structures and on the perfect cell, with the atoms held. Those are the states that were stable in r²SCAN or might become so, with any other spin that lay lowest in PBEsol but that neither of the two could hold, and the hybrid hasn't tested any other charge. The valence-band top is the perfect cell's highest level, moved by r²SCAN's step from its k-point to the true top, and the gap of 7.3 eV is DD-RSH-CAM's by our DFT code. These values leave out spin–orbit coupling, which narrows the ground state's gap by 0.05 eV. DD-RSH-CAM's share of exact exchange falls from 100% at short range to 30% at long range, which is the inverse of the crystal's electronic permittivity, and is half way between at 0.4 Å. Where a band edge is made of d levels whose shell isn't full, DD-RSH-CAM's gap can be far too wide: by 1 to 3 eV in the monoxides from MnO to NiO (Liu et al., 2020, J. Phys.: Condens. Matter 32, 015502). In our tests it is 0.7 eV too wide in TiO₂, whose shell is empty, and in LiCoO₂, whose cobalt has no moment, it is 6.5 eV where HSE06 gives 4.2.", "A charge of −2 isn't counted, since its last carriers may belong to the host, and stay near the defect only in so small a cell. But it may be a real state of the defect.", "As the Fermi level rises through the gap, the defect's charge seems to go from +4 to +3, then +2, then 0, then −1, then −2. (+4/+3) lies 4.51 eV above the valence-band top and 2.79 eV below the conduction-band bottom. (+3/+2) lies 5.17 eV above the valence-band top and 2.13 eV below the conduction-band bottom. (+2/0) lies 5.56 eV above the valence-band top and 1.74 eV below the conduction-band bottom. It takes more than one electron at once (negative U), and there the charge +1 lies 0.21 eV higher. (0/−1) lies 6.16 eV above the valence-band top and 1.14 eV below the conduction-band bottom. (−1/−2) isn't settled, and came out 6.47 eV above the valence-band top and 0.83 eV below the conduction-band bottom.", "Counting from the valence-band top, the study from r²SCAN's energies, in HSE06's gap of 5.4 eV, has (+4/+3) at 3.23 eV; (+3/+2) at 4.05 eV; (+2/+1) at 4.22 eV; (+1/0) at 4.23 eV; (0/−1) at 4.75 eV. That puts (+4/+3) 2.14 eV, (+3/+2) 1.32 eV, (+2/+1) 1.14 eV, (+1/0) 1.14 eV and (0/−1) 0.62 eV below HSE06's conduction-band bottom.", "At a charge of +4, it has 5 O at 1.85 to 2.06 Å, where Li had 4 O at 1.93 to 2.07 Å. At a charge of +3, with one unpaired electron and 58% of the atoms' spin on one Ta, it has 5 O at 1.87 to 2.12 Å, where Li had 4 O at 1.93 to 2.07 Å. At a charge of +2, it has 4 O at 1.88 to 2.09 Å, where Li had 4 O at 1.93 to 2.07 Å (of which 1 O is now 2.37 Å away), and lies 0.4 Å off the site. At a charge of 0, with two unpaired electrons and 70% of the atoms' spin on one Ta, it has 5 O at 2.06 to 2.25 Å, where Li had 5 O at 1.93 to 2.39 Å, and lies 0.4 Å off the site. At a charge of −1, with three unpaired electrons and 73% of the atoms' spin on one Ta, it has 5 O at 2.14 to 2.23 Å, where Li had 5 O at 1.93 to 2.39 Å, and lies 0.5 Å off the site.", "At a charge of −2, DD-RSH-CAM leaves a force of 1.4 eV/Å, net of any in the perfect cell, on an atom, so that state might gain up to some tenths of an eV by relaxing.", "The remaining notes are on the crystal's structure and ground state.", "Learned potentials relaxed some other structures of this formula and put them higher, and DFT didn't calculate them, so one may still be lower."]}, "run_times": {"this_property": ["Our DFT code, r²SCAN DFPT permittivity and Born charges with their ground state (11 atoms, 100 k-points, further k-points of its own for the field's response): 9 s on 16 vCPUs (AMD EPYC).", "Our DFT code, RPA@r²SCAN dielectric matrix at one q-point with its ground state (11 atoms, 6 k-points, 955 empty bands, 150 eV screening cutoff): 10 s on 16 vCPUs (AMD EPYC).", "Our DFT code, DD-RSH-CAM single point (11 atoms, 50 k-points): 19 s on 16 vCPUs (AMD EPYC).", "Our DFT code, DD-RSH-CAM's screened stand-in single point with band energies (11 atoms, 50 k-points, bands at 5 k-points): 40 s on 16 vCPUs (AMD EPYC).", "Our DFT code, r²SCAN single point (11 atoms, 100 k-points): 6 s on 4 vCPUs (AMD EPYC).", "Our DFT code, HSE06 single point with band energies (11 atoms, 50 k-points, bands at 5 k-points): 25 s on 16 vCPUs (AMD EPYC).", "Our DFT code, r²SCAN single point with band energies (11 atoms, 240 k-points, bands at 4 k-points): 8 s on 4 vCPUs (AMD EPYC).", "Our DFT code, r²SCAN DFPT Γ-point phonons, permittivity and Born charges with their ground state (11 atoms, 100 k-points, further k-points of its own for the field's response): 19 s on 16 vCPUs (AMD EPYC).", "pydefect, finite-size charge corrections, 41 runs: 2 to 6 s each on 4 vCPUs, summing to 1.9 min.", "Its runs, timed or not, include those on the perfect crystal, and the semilocal search for the defect's structures."]}}